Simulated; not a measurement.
{"formula": "Mg3Ag8", "space_group": "C2/m", "property": "relaxed structure and formation energy", "method": {"name": "r²SCAN", "program": "dft", "known_error": "On alloys and other crystals with few anions or none in our tests, it missed measured formation enthalpies by 0.05 eV per atom and volumes by 1.5% on average. Its competing phases and elements may have used any of our builds. Put on one zero, their energies agreed within 0.13 meV per atom in nine of ten, but about one magnetic run in fifty ended in another state."}, "notes": ["A learned potential took the relaxation's first steps, and DFT finished it. No distortion of lower symmetry was looked for, except any that an order of spins or orbitals brings, so the crystal may be unstable against one.", "The hull is built from a list of measured and predicted phases of these elements, in the same method. Most of those were relaxed by a learned potential and then loosely by DFT, which in a few left the potential's cell as it was.", "In our tests the cohesive energies of 22 transition metals missed by 0.4 eV per atom on average, and a compound carries its elements' errors in proportion.", "The states at the Fermi level are averaged over about 0.1 eV.", "A label such as Mg1 counts that element's sites, in the structure's order.", "The formation energy is relative to hcp Mg and fcc Ag."], "values": {"formation_energy_eV_per_atom": -0.135, "energy_above_hull_meV_per_atom": 3, "cohesive_energy_eV_per_atom": 2.69, "band_gap_eV": 0.0, "states_at_fermi_level_per_eV_per_atom": 0.28, "unenhanced_sommerfeld_coefficient_mJ_per_K2_per_mol_of_atoms": 0.66, "density_g_per_cm3": 8.08, "volume_Å3_per_atom": 17.49, "magnetic_order": "none", "dimensions_of_bonding": 3, "is_polar": false, "nearest_neighbours_Å": {"Mg–Ag": 2.87, "Ag–Ag": 2.88}, "neighbours": {"Mg1": "12 Ag at 2.89 to 2.94 Å [cuboctahedron]", "Mg2": "11 Ag at 2.87 to 2.95 Å and 1 Mg at 3.08 Å [cuboctahedron]", "Ag1": "4 Mg (2 at 2.88, 1 at 2.93 and 1 at 2.94 Å) and 8 Ag (6 at 2.90, 1 at 2.94 and 1 at 2.96 Å) [cuboctahedron]", "Ag2": "8 Ag at 2.88 to 2.93 Å and 4 Mg (1 at 2.89, 2 at 2.91 and 1 at 2.92 Å) [cuboctahedron]", "Ag3": "7 Ag at 2.88 to 2.96 Å and 5 Mg (2 at 2.91, 1 at 2.93 and 2 at 2.95 Å) [cuboctahedron]", "Ag4": "4 Mg (2 at 2.87 and 2 at 2.89 Å) and 8 Ag at 2.90 to 2.94 Å [cuboctahedron]"}, "lowest_mixture_of_other_formulas": [{"formula": "MgAg3", "space_group": "Cmcm", "share_of_atoms": 0.909, "formation_energy_eV_per_atom": -0.13, "structure_is_by_analogy": true}, {"formula": "MgAg", "space_group": "Pm-3m", "share_of_atoms": 0.091, "formation_energy_eV_per_atom": -0.211, "structure_is_from": "the Materials Project"}], "energy_above_that_mixture_meV_per_atom": 3}, "structure": {"cell": {"a": 9.29, "b": 4.062, "c": 10.535, "beta": 104.55}, "sites": [["Mg", "2a", 0, 0, 0], ["Mg", "4i", 0.0971, 0, 0.6421], ["Ag", "4i", 0.1801, 0, 0.2723], ["Ag", "4i", 0.2735, 0, 0.9103], ["Ag", "4i", 0.3659, 0, 0.5452], ["Ag", "4i", 0.4546, 0, 0.1815]], "relaxed_in": "r²SCAN", "before_relaxation": {"source": "a calculated one from the Alexandria database", "space_group": "C2/m", "cell": {"a": 9.494, "b": 3.99, "c": 10.865, "beta": 105.4}, "sites": [["Mg", "2a", 0, 0, 0], ["Mg", "4i", 0.0974, 0, 0.6417], ["Ag", "4i", 0.1805, 0, 0.2726], ["Ag", "4i", 0.2748, 0, 0.9106], ["Ag", "4i", 0.3678, 0, 0.5456], ["Ag", "4i", 0.4541, 0, 0.1811]]}}, "notes_on_the_results": {"notes": ["Learned potentials relaxed some other structures of this formula and put them higher, and DFT didn't calculate them. The nearest is in space group Im-3m, and is estimated to lie about 155 meV per atom higher.", "The relaxed crystal is itself among the listed phases, one from Alexandria.", "No lower state came from starting with parallel spins."]}, "run_times": {"relaxation_and_ground_state": ["The learned potential PET-MAD, first guess at the structure, which DFT may not use (11 atoms): 12 s on 4 vCPUs (AMD EPYC).", "r²SCAN single point, 2 runs (11 atoms): 13 s (180 k-points, light settings) and 16 s (48 k-points, spin-polarised) on 4 vCPUs (AMD EPYC).", "r²SCAN single point, 3 runs (11 atoms): from 9 s (180 k-points, spin-polarised, light settings) to 17 s (540 k-points) on 16 vCPUs (AMD EPYC), summing to 36 s.", "r²SCAN relaxation, 2 runs (11 atoms): 11 s (200 k-points, 6 steps) and 24 s (540 k-points, 5 steps) on 16 vCPUs (AMD EPYC).", "r²SCAN single point with band energies (11 atoms, 288 k-points, bands at 318 k-points): 22 s on 16 vCPUs (AMD EPYC).", "Together these used 28 vCPU-minutes."]}}